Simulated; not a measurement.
{"formula": "La2Ni15In2", "space_group": "R-3m", "property": "magnetic ground state among collinear orders", "method": {"name": "r²SCAN", "program": "dft", "known_error": "On metals of V to Ni other than oxides and halides in our tests, it told rightly whether a magnet has a net moment or is an antiferromagnet in 82 of 96, made strong magnets' net moments 14% too large on average, and gave moments to 13 of 22 that have no magnetic order. Its competing phases and elements may have used any of our builds. Put on one zero, their energies agreed within 0.13 meV per atom in nine of ten, but about one magnetic run in fifty ended in another state."}, "notes": ["The moments are spins alone, and a site's is that within a sphere whose radius is about 0.4 of its atom's shortest bond.", "A label such as Ni1 counts that element's sites, in the structure's order.", "Moments that are too large can reverse the polarisation's sign, as they do in iron.", "In our tests r²SCAN made most magnetic metals' net moments too large, a few by over half. A weak moment can be several times too large, and even a large one may not be real."], "caution": "Some of these results are doubtful; see the notes after them.", "structure": {"cell": {"a": 8.512, "c": 12.441}, "sites": [["La", "6c", 0, 0, 0.356], ["Ni", "9d", 0.5, 0, 0.5], ["Ni", "18f", 0.2977, 0, 0], ["Ni", "18h", 0.1663, 0.8337, 0.4893], ["In", "6c", 0, 0, 0.107]], "relaxed_in": "r²SCAN", "starting_structure": "a calculated one from the Alexandria database"}, "values": {"magnetic_order": "ferromagnetic", "kind_of_order_is_decided_in_this_method": true, "net_moment_μB_per_formula_unit": 6.05, "magnetisation_T": 0.27, "site_moments_μB": {"La": -0.07, "Ni1": 0.43, "Ni2": 0.53, "Ni3": 0.45}, "spin_polarisation_at_fermi_level_percent": -44, "list_of_orders": [{"order": "parallel spins", "energy_meV_per_magnetic_atom": 0}, {"order": "spins opposed in none of the Ni2–Ni2 pairs at 2.53 Å, none of the Ni2–Ni3 pairs at 2.56 Å, all of the Ni2–Ni2 pairs at 3.44 Å and none at 4.18 Å (0.3 μB on only 3/5 of the Ni)", "energy_meV_per_magnetic_atom": 20}, {"order": "spins opposed in all of the Ni2–Ni2 pairs at 2.53 Å, all at 3.44 Å and all at 4.18 Å (0.2 μB on only 2/5 of the Ni)", "energy_meV_per_magnetic_atom": 20}]}, "ground_state": {"method": "r²SCAN", "program": "dft", "energy_above_hull_meV_per_atom": 83}, "notes_on_the_results": {"notes": ["By their coarse meshes of k-points, the list's energies can be several meV off.", "The polarisation is averaged over about 0.1 eV, and is negative since it favours the minority spin.", "This is the lowest state found from 12 collinear starts. The list's distances and energies, per Ni, are from rougher runs with fewer k-points, on the structure relaxed from parallel spins. With the two compared states relaxed and with the full k-points, the best other state (spins opposed in none of the Ni2–Ni2 pairs at 2.53 Å, none at 3.44 Å and all at 4.18 Å) lies 19.5 meV per Ni higher. The list leaves out further states, from +21 up."]}}